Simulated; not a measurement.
{"formula": "Ba2ZnUO6", "space_group": "Fm-3m", "property": "electronic permittivity and Born charges", "method": {"name": "HSE06 perturbation theory, with the ions held, on the structure from r²SCAN", "program": "dft", "known_error": "In our tests of HSE06 on 19 crystals without moments, the electronic permittivity was typically 2% from the measured one, and at worst 35% too low, but no tested crystal had Pa or a heavier actinide."}, "notes": ["The indices and the reflectance, at normal incidence, hold well below the gap and above the vibrations, and the polarisability is by Clausius and Mossotti's relation.", "Tensors have x along a and y in the plane of a and b, and a Born tensor is that of the atom at its site's listed position, with a row for each direction of the field.", "The structure's stability wasn't tested in HSE06.", "The values leave out spin–orbit coupling.", "The remaining notes are on the crystal's structure and ground state.", "Where empty 5f levels set the gap, that in r²SCAN can be far narrower than a hybrid functional's, and we haven't tested it against measurement.", "With spin–orbit coupling a gap in r²SCAN is usually too narrow, so it needn't be nearer the real one than the gap without."], "structure": {"cell": {"a": 8.398}, "sites": [["Ba", "8c", 0.25, 0.25, 0.25], ["Zn", "4a", 0, 0, 0], ["U", "4b", 0.5, 0.5, 0.5], ["O", "24e", 0.2523, 0, 0]], "relaxed_in": "r²SCAN", "starting_structure": "a calculated one from the Materials Project"}, "values": {"electronic_permittivity": 4.17, "refractive_index": 2.04, "principal_refractive_indices": [2.042, 2.042, 2.042], "birefringence": 0.0, "reflectance_below_the_gap": 0.117, "electronic_polarisability_Å3_per_formula_unit": 18.2, "electronic_permittivity_tensor": [[4.17, 0, 0], [0, 4.17, 0], [0, 0, 4.17]], "born_charges_e": [{"site": "Ba", "mean": 2.75}, {"site": "Zn", "mean": 3.13}, {"site": "U", "mean": 5.51}, {"site": "O", "mean": -2.35, "tensor": [[-3.74, 0, 0], [0, -1.66, 0], [0, 0, -1.66]]}]}, "ground_state": {"method": "r²SCAN", "program": "dft", "energy_above_hull_meV_per_atom": 5, "magnetic_order": "none"}, "run_times": {"this_property": ["HSE06 single point (10 atoms, 3×3×3 k-mesh): 21 s on 16 vCPUs (Intel Xeon).", "HSE06 DFPT permittivity and Born charges with their ground state (10 atoms, 3×3×3 k-mesh): 45 s on 16 vCPUs (AMD EPYC).", "Together these used 18 vCPU-minutes."]}}